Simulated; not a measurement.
{"title": "HF breaking the last Ge–Ge back bond of (*Ge)GeF₃, with H₂O as the proton's relay, on Ge(111), with one H on each top Ge atom (after 2 HF)", "sort": "cleavage of the last back bond", "process": "chemical etching, by neutral molecules or atoms in a vacuum, with no ions, light or solvent", "equation": "(*Ge)GeF₃ + HF(g) + H₂O(g) → *GeH + GeF₄(g) + H₂O(g)", "notation": "A star marks an atom that is bound to the rest of the solid, a dot a dangling bond, and (g) one molecule or atom in the gas.", "surface": "Ge(111), with one H on each top Ge atom. On the reacting Ge atom, F took the place of H. The surface had already been through (*Ge)₃GeF + HF(g) → (*Ge)₂GeF₂ + *GeH. Then came (*Ge)₂GeF₂ + HF(g) → (*Ge)GeF₃ + *GeH. Each earlier step gave the lowest such product that a search found, whatever its barrier.", "molecules": ["HF, hydrogen fluoride", "H₂O, water"], "series": [{"series": "A molecule breaks one of a surface atom's bonds (the etchant: HF; the surface: Ge(111), with one H on each top Ge atom; the site: 1; the bond: to *Ge (a back bond); the atom's end groups: F₃; the atom's bonds to the solid: 1; the earlier steps: 2 × HF)", "what_changes": "the proton's relay", "here": "H₂O"}, {"series": "A molecule breaks one of a surface atom's bonds (the etchant: HF; the proton's relay: H₂O; the atom's end groups: F₃; the atom's bonds to the solid: 1; the earlier steps: 2 × HF; the kind of bond: one to the solid)", "what_changes": "the surface and its site", "here": "Ge(111), with one H on each top Ge atom; site 1; (*Ge)GeF₃; bond to *Ge (a back bond)"}, {"series": "A molecule breaks one of a surface atom's bonds (the etchant: HF; the proton's relay: H₂O; the surface: Ge(111), with one H on each top Ge atom; the site: 1; the atom's end groups at first: F; the kind of bond: one to the solid; the earlier steps' gas: HF)", "what_changes": "the number of earlier steps on that atom", "here": "2, (*Ge)GeF₃, bond to *Ge (a back bond)"}], "method": {"slab": "The slab was cut from the bulk crystal, with 3 bilayers and an H-capped back. The lowest bilayer and its H are held. For this record DFT relaxed all but the 27 held atoms of the slab's 76 (Ge₅₄H₁₉F₃), in a periodic cell of 12.00 by 12.00 Å at 120° (1.25 nm²) that is 27.5 Å high. The cell's sides and the held atoms' places were set beforehand, with our DFT code, another plane-wave PAW code.", "dft": "Plane-wave PAW DFT in VASP 6.6.1, with a cutoff of 500 eV, a 2×2 mesh of k-points shifted from Γ by 0.5 and 0.5 of a step, Gaussian smearing of 0.01 eV and a dipole correction. Each gas is one molecule in a box, at the same cutoff. The PAW datasets are VASP's F_GW_new, Ge_GW, Ge_d, H_GW and O_GW_new, whose projectors are applied in real space on slabs. Of an element's two, the one with the d shell as valence is for its atoms in the bonds that the search named, those that leave, those bound to N, O or F before the step, and a gas's. Structures were converged on r²SCAN+rVV10's own forces, to 0.045 eV/Å unless a doubt says otherwise, by our optimiser, in which a learned potential only chooses the next point. Each energy is then a single point from a fresh start, with its total moment held at a whole number. Where a closed shell on a slab had orbitals that polarise easily, or a narrow gap, a start with opposed moments was tried too, and a triplet if that won, if the gap was narrow or, in r²SCAN+rVV10, if one atom had filled and empty levels close together. A molecule with a small gap was tried at other total moments. Other methods began from r²SCAN+rVV10's moments, and on a slab kept an open shell's total. The lowest state is given, and that search can miss a lower one. The values in HSE06-D3(BJ), rev-vdW-DF2 and RPBE are such single points on r²SCAN+rVV10's structures, and not those methods' own minima or saddles. RPBE has no dispersion term, so can put a state that dispersion binds, as it does a large adsorbed molecule, far too high. Short launches in RPBE start each run, seed its spins, and print the charges of r²SCAN+rVV10's orbitals, which they then hold still. Their energies and forces, of which VASP can warn, aren't used. HSE06's exact exchange is on VASP's coarser grid (PRECFOCK = Fast), which by an estimate puts about 1% of such cases off by 0.02 to 0.05 eV, or over 10% of a small value.", "search": "Paths were searched with the potential PET-MAD (PET-MAD-S 1.6, learned from r²SCAN without spin), with D3(BJ) added. From 1 choice of reacting atoms it relaxed 152 poses with the bonds half made, tried to climb from 3 of them to saddles, and drove the bonds from 42 other starts, and found 4 paths, repeats included. 4 of the lowest paths were then tried in DFT. The record gives one that runs downhill from the gas if there is one, and otherwise the lowest, preferring those without side reactions. Each saddle has a negative curvature in DFT, and was followed down on both sides. A lower path, or another reaction altogether, may exist. Any barrier between the gas and the path's start wasn't searched for in DFT. Beside those counts, a second search from 22 new starts, with another learned potential, offered DFT one further path. The lowest product was also sought by a second search, from new starts.", "clusters": "A value “on a cluster” is the slab's in HSE06-D3(BJ), plus the named method's less HSE06-D3(BJ)'s on H16F4Ge7O, which is cut from each structure around the reacting atoms, with H on its 11 cut bonds. A gas is its own cluster. Those runs are PySCF's, all-electron and scalar-relativistic (X2C), with density fitting and no counterpoise correction. The functionals are in x2c-TZVPPall with added diffuse functions, and the VV10 and rVV10 terms are evaluated on densities that were converged without them. Whatever the cluster leaves out, such as most of a molecule's binding by dispersion, stays the hybrid's. As a test of the cut, the change from r²SCAN+rVV10 to HSE06-D3(BJ) in the barrier differs by 0.02 eV between cluster and slab, or 1% of that value. In six steps of deposition, ωB97M-V's values on a cluster lay a mean 0.07 eV (6%) from its values on the whole slab in our DFT code, mostly binding more, and 0.19 eV (25%) for one adsorption.", "zero_point_terms": "They are harmonic, from the vibrations of 15 atoms at and around the reacting bonds, with all the others held. DFT's are from central differences of 0.03 Å, which soften the turning of an X–H, so that a free H₂'s or HF's reads up to about 200i cm⁻¹. "}, "known_errors": ["Where 17 saddles from the same search were set against experiments, mostly for small molecules on silicon and metals, r²SCAN+rVV10's energy from the gas was off by 0.38 eV on average (70% of their mean size), and too low in 16. Against seven measured activation energies of eliminations from silanes, halodisilanes and germanes in the gas, r²SCAN+rVV10 with zero-point terms was off by 0.18 eV on average (8%), and missed our mark on the changes between like reactions (0.28 eV off, or about 100% of their mean size). On those molecules ωB97M-V (7%) and CCSD(T) (5%) met our marks. The highest step of one atom's removal didn't predict the measured activation energies of eight whole etches of Si and SiO₂, and missed our mark. Three of those, all by halogens or their atoms, had a stage for which no path to a stable product was found, and the other five were off by 0.8 eV on average (about 80%). These checks, and any counts of repeated searches, are from calculations in our DFT code, another code. The quickest 26 of 28 steps that were searched afresh in both codes had the same sort of outcome, though in one a search found only a part of the path. Their r²SCAN+rVV10 barriers and other energies differed by a mean 0.018 eV (under 2%), and by at most 0.05 eV but for two reaction energies (0.13 and 0.28 eV), whose searches probably found different products. The other 2 weren't compared.", "In a random 44 steps with a whole barrier, a harder search from another seed moved that by a mean 0.04 eV (3%), and lowered no highest saddle by over 0.05 eV, but in two it found only a barrier 0.3 or 0.5 eV (5 or 48%) higher. Of eight with a partial or stray path, it lowered one by 1.05 eV (75% of those barriers' mean). Of 11 with no barrier, it gave a saddle in one. ", "Energies are electronic ones, extrapolated to no smearing, with no zero-point, thermal or entropy terms and no spin–orbit coupling. They hold for this slab and coverage, and the slab's size wasn't varied for this case.", "A surface that earlier steps prepared may not be in its lowest form. ", "The earlier steps leave the group in a pit, where its neighbours' new atoms can press on it, and its leaving relieves that strain. "], "doubts": ["Some of these results are doubtful; see the notes after them."], "reacting_bonds": {"mechanism_searched": "The reacting Ge atom gains F, and the Ge atom from which it parts gains H. The proton goes by way of H₂O, which takes it and gives up one of its own.", "site_and_mechanism": "by a relay", "bonds_to_form": ["Ge46–F77", "O79–H78", "Ge40–H80"], "bonds_to_break": ["F77–H78", "O79–H80", "Ge46–Ge40"]}, "outcome": "Three saddles were found on the path. The step's largest rise is from the adsorbed complex to the products apart.", "values": [{"quantity": "barrier"}, {"quantity": "saddle's energy from the gas"}, {"quantity": "reverse barrier"}, {"quantity": "largest rise"}, {"quantity": "adsorption energy", "definition": "The energy of the adsorbed complex less that of the reactants apart. It's negative where the gas binds, before it reacts. Only places near the reacting sites were searched.", "eV": {"r²SCAN+rVV10": -1.03, "HSE06-D3(BJ)": -0.86, "rev-vdW-DF2": -0.95, "RPBE": -0.33, "ωB97M-V on a cluster": -0.89}, "agreement": "The slab's 3 methods with dispersion agree on the sign, and span 0.17 eV, or 17% of r²SCAN+rVV10's value. RPBE, without dispersion, has the same sign as r²SCAN+rVV10.", "zero_point_term_to_add_eV": {"r²SCAN+rVV10": 0.18}}, {"quantity": "reaction energy", "definition": "The energy of the products apart less that of the reactants apart. It's negative where the step releases energy. The surface after was relaxed from this path's end, and may not be in its lowest form.", "eV": {"HSE06-D3(BJ)": 1.41, "rev-vdW-DF2": 1.23, "RPBE": 0.74, "ωB97M-V on a cluster": 1.29}, "zero_point_term_to_add_eV": {"r²SCAN+rVV10": -0.03}}, {"quantity": "reaction energy to the lowest product found", "definition": "The same equation's energy, to the lowest product of a separate search over sites and conformers, which a learned potential proposed and DFT relaxed. No path to that product was calculated. This case's series take this value. Its route or site: by a relay. In it Ge40 is bonded to H80, Ge50, Ge49 and Ge31; H80 is bonded to Ge40.", "eV": {"r²SCAN+rVV10": 0.21, "HSE06-D3(BJ)": 0.24, "rev-vdW-DF2": 0.35, "RPBE": -0.22}, "agreement": "The slab's 3 methods with dispersion agree on the sign, and span 0.14 eV, or 67% of r²SCAN+rVV10's value. RPBE, without dispersion, has the opposite sign to r²SCAN+rVV10."}, {"quantity": "reaction energy before anything leaves", "definition": "The energy of the path's end less that of the reactants apart.", "eV": {"r²SCAN+rVV10": 0.3, "HSE06-D3(BJ)": 0.52, "rev-vdW-DF2": 0.35, "RPBE": 0.85, "ωB97M-V on a cluster": 0.38}, "agreement": "The slab's 3 methods with dispersion agree on the sign, and span 0.22 eV, or 73% of r²SCAN+rVV10's value. RPBE, without dispersion, has the same sign as r²SCAN+rVV10.", "zero_point_term_to_add_eV": {"r²SCAN+rVV10": 0.09}}, {"quantity": "desorption energy of what leaves", "definition": "The energy of the products apart less that of the path's end. It includes the surface's relaxation afterwards, and no barrier to it was searched for. In r²SCAN+rVV10 its surface after the step lies 1.16 eV above the lowest product found, so a better way to the gas may need up to that much less.", "eV": {"r²SCAN+rVV10": 1.07, "HSE06-D3(BJ)": 0.89, "rev-vdW-DF2": 0.88, "RPBE": -0.11, "ωB97M-V on a cluster": 0.91}, "agreement": "The slab's 3 methods with dispersion agree on the sign, and span 0.19 eV, or 18% of r²SCAN+rVV10's value. RPBE, without dispersion, has the opposite sign to r²SCAN+rVV10.", "zero_point_term_to_add_eV": {"r²SCAN+rVV10": -0.12}}], "notes": ["Where two minima follow each other on the path, the saddle between them wasn't located. They can differ in conformation or in bonding."], "states": {"about": "All of these are r²SCAN+rVV10's, unless a key names another method. An atom's number is its place in the cell, and a bonded neighbour is any atom within about 1.3 times the sum of the covalent radii, which at a saddle can be a mere contact. Energies count from the surface before the step, with any arriving gas far away. An imaginary wavenumber is from DFT's curvature along a direction that the optimiser's model gave, so its size is roughly a lower limit. Stiff vibrations are the harmonic ones above 1300 cm⁻¹, of the atoms around the reacting bonds alone. A slab's gap and edges are those of the whole thin slab at its k-points, surface states and underside included, so they aren't the material's own. Those points omit Γ, so they can overstate even the slab's gap, and serve only to compare states. Where a molecule has no bound empty level, its LUMO is a state of its box. The dipole is the whole cell's, and is positive where its positive end is on top. Bader's charges are left out where their basins were doubtful, and on a slab with covalent bonds between like atoms, where their signs can mislead. Hirshfeld's are on another scale, and are usually several times smaller. ", "in_order": [{"state": "the surface before the step", "is": "a minimum", "lengths_Å": {"Ge46–Ge40": 2.48}, "stiff_vibrations_per_cm": [2090, 2113], "bonded_neighbours_Å": {"Ge40": "Ge50 2.43, Ge49 2.44, Ge46 2.48, Ge31 2.52", "Ge46": "F73 1.74, F72 1.74, F75 1.74, Ge40 2.48"}, "hirshfeld_charges_e": {"Ge40": 0.04, "Ge46": 0.47}, "gap_eV": {"r²SCAN+rVV10": 1.46, "HSE06-D3(BJ)": 1.85}, "band_edges_from_the_vacuum_eV": {"r²SCAN+rVV10": {"highest_filled": -5.44, "lowest_empty": -3.98}, "HSE06-D3(BJ)": {"highest_filled": -5.63, "lowest_empty": -3.78}}, "dipole_e_Å": -0.51}, {"state": "the first arriving gas", "is": "a molecule of HF", "lengths_Å": {"F77–H78": 0.92}, "stiff_vibrations_per_cm": [4055], "bonded_neighbours_Å": {"F77": "H78 0.92", "H78": "F77 0.92"}, "hirshfeld_charges_e": {"F77": -0.22, "H78": 0.22}, "homo_lumo_gap_eV": {"r²SCAN+rVV10": 9.72, "HSE06-D3(BJ)": 10.73}}, {"state": "the second arriving gas", "is": "a molecule of H₂O", "lengths_Å": {"O79–H80": 0.96}, "stiff_vibrations_per_cm": [1629, 3778, 3882], "bonded_neighbours_Å": {"O79": "H80 0.96, H81 0.96", "H80": "O79 0.96"}, "hirshfeld_charges_e": {"O79": -0.31, "H80": 0.15}, "homo_lumo_gap_eV": {"r²SCAN+rVV10": 7.19, "HSE06-D3(BJ)": 7.95}}, {"state": "the adsorbed complex", "is": "a minimum off the path, the lowest that was found with the gas whole, which may lie at another site", "energy_eV": -1.03, "lengths_Å": {"O79–H78": 1.49, "F77–H78": 0.98, "O79–H80": 0.97, "H80–F73": 1.86, "H81–F72": 2.19}, "stiff_vibrations_per_cm": [1665, 2131, 2139, 2833, 3635, 3760], "bonded_neighbours_Å": {"F72": "Ge46 1.76", "F73": "Ge46 1.78", "F77": "H78 0.98", "H78": "F77 0.98", "O79": "H81 0.97, H80 0.97", "H80": "O79 0.97", "H81": "O79 0.97"}, "hirshfeld_charges_e": {"F72": -0.22, "F73": -0.21, "F77": -0.21, "H78": 0.12, "O79": -0.21, "H80": 0.14, "H81": 0.16}, "gap_eV": {"r²SCAN+rVV10": 1.41, "HSE06-D3(BJ)": 1.81}, "dipole_e_Å": -0.37}, {"state": "the path's start", "is": "a minimum", "energy_eV": -0.73, "lengths_Å": {"Ge46–F77": 3.87, "O79–H78": 1.59, "Ge40–H80": 5.59, "F77–H78": 0.96, "O79–H80": 0.97, "Ge46–Ge40": 2.5}}, {"state": "saddle 1", "is": "a saddle", "energy_eV": -0.28, "lengths_Å": {"Ge46–F77": 2.22, "O79–H78": 1.43, "Ge40–H80": 4.08, "F77–H78": 1.0, "O79–H80": 0.97, "Ge46–Ge40": 2.49}, "angles_deg": {"H78–F77–Ge46": 125, "Ge40–Ge46–F77": 103, "F77–H78–O79": 178, "H80–O79–H78": 111, "O79–H80–Ge40": 91, "Ge46–Ge40–H80": 79}, "stiff_vibrations_per_cm": [1603, 2051, 2056, 2549, 3691, 3771], "bonded_neighbours_Å": {"Ge40": "Ge50 2.44, Ge49 2.44, Ge46 2.49, Ge31 2.53", "Ge46": "F72 1.75, F73 1.78, F75 1.78, F77 2.22, Ge40 2.49", "F77": "H78 1.00, Ge46 2.22", "H78": "F77 1.00", "O79": "H81 0.97, H80 0.97", "H80": "O79 0.97"}, "hirshfeld_charges_e": {"Ge40": 0.03, "Ge46": 0.48, "F77": -0.16, "H78": 0.13, "O79": -0.17, "H80": 0.17}, "gap_eV": {"r²SCAN+rVV10": 1.5, "HSE06-D3(BJ)": 1.87}, "dipole_e_Å": -0.34}, {"state": "intermediate 1", "is": "a minimum", "energy_eV": -0.31, "lengths_Å": {"Ge46–F77": 1.98, "O79–H78": 1.27, "Ge40–H80": 3.69, "F77–H78": 1.09, "O79–H80": 0.98, "Ge46–Ge40": 2.5}}, {"state": "saddle 2", "is": "a saddle", "energy_eV": 0.93, "lengths_Å": {"Ge46–F77": 1.79, "O79–H78": 1.0, "Ge40–H80": 1.91, "F77–H78": 1.61, "O79–H80": 1.51, "Ge46–Ge40": 2.49}, "angles_deg": {"H78–F77–Ge46": 109, "Ge40–Ge46–F77": 112, "F77–H78–O79": 162, "H80–O79–H78": 98, "O79–H80–Ge40": 145, "Ge46–Ge40–H80": 82}, "imaginary_wavenumber_per_cm": 903, "stiff_vibrations_per_cm": [1618, 2046, 2102, 3211, 3698], "bonded_neighbours_Å": {"Ge40": "H80 1.91, Ge49 2.46, Ge46 2.49, Ge31 2.62, Ge50 2.67", "Ge46": "F72 1.74, F77 1.79, F75 1.81, F73 1.82, Ge40 2.49", "F77": "Ge46 1.79", "H78": "O79 1.00", "O79": "H81 0.97, H78 1.00", "H80": "Ge50 1.89, Ge40 1.91"}, "hirshfeld_charges_e": {"Ge40": 0.06, "Ge46": 0.49, "F77": -0.21, "H78": 0.13, "O79": -0.17, "H80": 0.02}, "gap_eV": {"r²SCAN+rVV10": 1.15, "HSE06-D3(BJ)": 1.52}, "dipole_e_Å": -0.49, "other_bonds_since_the_reactants": "Ge50–H80 formed"}, {"state": "intermediate 2", "is": "a minimum", "energy_eV": 0.35, "lengths_Å": {"Ge46–F77": 1.76, "O79–H78": 0.97, "Ge40–H80": 1.78, "F77–H78": 1.79, "O79–H80": 2.84, "Ge46–Ge40": 2.51}, "other_bonds_since_the_reactants": "Ge50–H80 formed, and Ge40–Ge50 parted"}, {"state": "intermediate 3", "is": "a minimum", "energy_eV": 0.38, "lengths_Å": {"Ge46–F77": 1.75, "O79–H78": 0.97, "Ge40–H80": 1.79, "F77–H78": 2.06, "O79–H80": 2.8, "Ge46–Ge40": 2.71}, "other_bonds_since_the_reactants": "Ge46–O79 and Ge50–H80 formed, and Ge40–Ge50 parted"}, {"state": "saddle 3", "is": "a saddle", "energy_eV": 0.41, "lengths_Å": {"Ge46–F77": 1.73, "O79–H78": 0.97, "Ge40–H80": 1.83, "F77–H78": 2.27, "O79–H80": 2.94, "Ge46–Ge40": 3.07}, "angles_deg": {"H78–F77–Ge46": 77, "Ge40–Ge46–F77": 162, "F77–H78–O79": 97, "H80–O79–H78": 160, "O79–H80–Ge40": 87, "Ge46–Ge40–H80": 90}, "stiff_vibrations_per_cm": [1596, 1805, 1922, 2117, 3398, 3742], "bonded_neighbours_Å": {"Ge40": "H80 1.83, Ge49 2.49, Ge31 2.57", "Ge46": "F77 1.73, F72 1.74, F73 1.74, F75 1.75, O79 2.13", "F77": "Ge46 1.73", "H78": "O79 0.97", "O79": "H78 0.97, H81 0.98, Ge46 2.13", "H80": "Ge50 1.60, Ge40 1.83"}, "hirshfeld_charges_e": {"Ge40": 0.09, "Ge46": 0.61, "F77": -0.25, "H78": 0.2, "O79": -0.17, "H80": -0.08}, "gap_eV": {"r²SCAN+rVV10": 1.29, "HSE06-D3(BJ)": 1.66}, "dipole_e_Å": -0.11, "other_bonds_since_the_reactants": "Ge50–H80 formed, and Ge40–Ge50 parted"}, {"state": "the path's end", "is": "a minimum", "energy_eV": 0.3, "lengths_Å": {"Ge46–F77": 1.72, "O79–H78": 0.97, "Ge40–H80": 1.81, "F77–H78": 2.35, "O79–H80": 4.31, "Ge46–Ge40": 3.91}, "stiff_vibrations_per_cm": [1580, 1599, 1890, 2111, 3371, 3768], "bonded_neighbours_Å": {"Ge40": "H80 1.81, Ge49 2.50, Ge31 2.51, Ge50 2.89", "Ge46": "F73 1.71, F77 1.72, F75 1.73, F72 1.73, O79 2.12", "F77": "Ge46 1.72", "H78": "O79 0.97", "O79": "H78 0.97, H81 0.98, Ge46 2.12", "H80": "Ge50 1.64, Ge40 1.81"}, "hirshfeld_charges_e": {"Ge40": 0.05, "Ge46": 0.69, "F77": -0.23, "H78": 0.2, "O79": -0.18, "H80": -0.07}, "gap_eV": {"r²SCAN+rVV10": 1.45, "HSE06-D3(BJ)": 1.79}, "dipole_e_Å": 0.1, "other_bonds_since_the_reactants": "Ge46–O79 and Ge50–H80 formed"}, {"state": "the surface after the step", "is": "a minimum", "lengths_Å": {"Ge40–H80": 1.81}, "stiff_vibrations_per_cm": [1572, 2036, 2094], "bonded_neighbours_Å": {"Ge40": "H80 1.81, Ge49 2.50, Ge31 2.52, Ge50 2.88", "H80": "Ge50 1.64, Ge40 1.81"}, "hirshfeld_charges_e": {"Ge40": 0.06, "H80": -0.07}, "gap_eV": {"r²SCAN+rVV10": 1.44, "HSE06-D3(BJ)": 1.79}, "band_edges_from_the_vacuum_eV": {"r²SCAN+rVV10": {"highest_filled": -4.65, "lowest_empty": -3.21}, "HSE06-D3(BJ)": {"highest_filled": -4.84, "lowest_empty": -3.05}}, "dipole_e_Å": 0.05, "other_bonds_since_the_reactants": "Ge50–H80 formed"}, {"state": "the first leaving gas", "is": "a molecule of GeF₄", "lengths_Å": {"Ge46–F77": 1.69}, "bonded_neighbours_Å": {"Ge46": "F72 1.69, F77 1.69, F73 1.69, F75 1.69", "F77": "Ge46 1.69"}, "hirshfeld_charges_e": {"Ge46": 0.79, "F77": -0.2}, "homo_lumo_gap_eV": {"r²SCAN+rVV10": 8.15, "HSE06-D3(BJ)": 9.75}}, {"state": "the second leaving gas", "is": "a molecule of H₂O", "lengths_Å": {"O79–H78": 0.96}, "stiff_vibrations_per_cm": [1632, 3777, 3881], "bonded_neighbours_Å": {"H78": "O79 0.96", "O79": "H81 0.96, H78 0.96"}, "hirshfeld_charges_e": {"H78": 0.15, "O79": -0.31}, "homo_lumo_gap_eV": {"r²SCAN+rVV10": 7.2, "HSE06-D3(BJ)": 7.96}}]}, "structures": {"about": "Positions in Å of the reacting groups and the atoms that hold them, with the vacuum along +z. The minima and saddles are r²SCAN+rVV10's. The slab is periodic in its plane, so two bonded atoms may be printed a cell apart.", "the path's start": "Ge31 5.93 8.04 11.75; Ge40 6.18 8.16 14.28; Ge46 4.77 7.46 16.22; Ge49 8.17 6.93 14.93; Ge50 6.06 10.53 14.91; F72 3.61 6.19 16.53; F73 3.89 8.83 16.84; F75 5.87 7.10 17.50; F77 8.08 9.27 17.05; H78 8.09 10.14 17.46; O79 8.11 11.60 18.08; H80 8.11 12.34 17.45; H81 8.84 11.78 18.69", "saddle 1": "Ge31 5.94 8.04 11.74; Ge40 6.14 8.16 14.26; Ge46 4.74 7.34 16.15; Ge49 8.16 6.93 14.86; Ge50 6.09 10.52 14.86; F72 3.27 6.49 16.56; F73 4.00 8.90 16.63; F75 5.71 5.91 16.60; F77 5.90 7.99 17.93; H78 6.76 8.51 17.89; O79 7.99 9.24 17.89; H80 7.88 10.08 17.41; H81 8.68 8.75 17.41", "saddle 2": "Ge31 5.97 8.10 11.78; Ge40 6.09 8.06 14.39; Ge46 4.79 7.41 16.42; Ge49 8.17 6.82 14.84; Ge50 6.06 10.67 14.92; F72 3.28 6.62 16.77; F73 4.00 9.05 16.42; F75 5.69 5.84 16.48; F77 5.63 7.89 17.92; H78 6.91 8.79 17.54; O79 7.63 9.24 17.01; H80 6.97 9.19 15.65; H81 8.37 8.62 17.02", "saddle 3": "Ge31 5.96 8.05 11.79; Ge40 5.70 7.76 14.33; Ge46 4.59 7.36 17.17; Ge49 7.98 6.89 14.77; Ge50 6.13 10.88 15.01; F72 3.10 6.60 16.72; F73 4.12 9.00 16.83; F75 5.59 5.95 16.83; F77 4.47 7.31 18.89; H78 6.52 8.22 18.56; O79 6.48 8.25 17.59; H80 6.50 9.32 14.85; H81 7.18 7.65 17.25", "the path's end": "Ge31 5.99 8.04 11.69; Ge40 5.63 7.93 14.18; Ge46 4.21 7.18 17.74; Ge49 7.86 6.95 14.75; Ge50 6.12 10.70 14.86; F72 2.59 6.63 17.49; F73 4.02 8.75 17.09; F75 4.98 5.90 16.88; F77 4.28 7.06 19.46; H78 6.52 7.48 18.87; O79 6.21 7.82 18.02; H80 6.68 9.40 14.04; H81 6.82 7.46 17.33"}, "notes_on_the_results": {"doubts": ["By intermediate 2, Ge40–Ge50 parted too. The equation doesn't show that, and the energies include it.", "Another proposed path, which might be lower, came to nothing in DFT. It reacted in another way first.", "One of the potential's lowest adsorbed complexes reacted as DFT relaxed it, by this step or another, so there may be a way with no barrier.", "The surface after the step has H80 on the far side of Ge40 from the bond that parted. "]}, "run_times": ["search for the lowest product with the learned potential PET-MAD and D3(BJ), 4 runs (74 to 81 atoms): 87 to 155 s each on 16 vCPUs (AMD EPYC, Intel Xeon).", "relaxations with the learned potential PET-MAD and D3(BJ) (76 atoms): 127 s on 8 vCPUs (Intel Xeon).", "search for the step's paths with the learned potential PET-MAD and D3(BJ) (81 atoms): 5,584 s on 16 vCPUs (AMD EPYC).", "starts for a second search with the learned potential PET-MAD and D3(BJ) (81 atoms): 179 s on 8 vCPUs (AMD EPYC).", "searches for saddles and their ends with a learned potential, and not DFT (81 atoms): 146 s on one shared H100.", "single points on a second search's paths with the learned potential PET-MAD and D3(BJ) (81 atoms): 74 s on 4 vCPUs (Intel Xeon).", "first guesses at the step's saddles with the learned potential PET-MAD and D3(BJ) (78 atoms): 171 s on 16 vCPUs (AMD EPYC).", "relaxations with a learned potential, and not DFT (73 atoms): 16 s on one shared H100.", "checks of the proposed structures with the learned potential PET-MAD and D3(BJ) (78 atoms): 44 s on 8 vCPUs (AMD EPYC).", "single points of a molecule or a capped cluster in HSE06-D3(BJ), ωB97M-V, r²SCAN+rVV10, in a triple-zeta basis, in PySCF, 7 runs (20 to 28 atoms): 148 to 501 s each on 16 vCPUs (AMD EPYC, Intel Xeon).", "single points of a molecule or a capped cluster in HSE06-D3(BJ), ωB97M-V, r²SCAN+rVV10, in a triple-zeta basis, in PySCF, 4 runs (2 to 5 atoms): 8 to 34 s each on 8 vCPUs (AMD EPYC)."]}